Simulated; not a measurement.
{"formula": "CuAsSe2", "space_group": "Cm", "property": "plasma frequency and Fermi velocity", "method": {"name": "r²SCAN+rVV10", "program": "The DFT code and BoltzTraP2 26.3.1", "known_error": "In our tests on 28 metals, its plasma frequencies missed the measured ones by 13% in the median and were mostly too high, most of all in the magnets Fe and FeSn, at 1.7 and 2.6 times the measured."}, "notes": ["BoltzTraP2 interpolated the bands from 1652 irreducible k-points. The sums over the Fermi surface are at 300 K, without spin–orbit coupling. The plasma frequency is Drude's, unscreened. All electrons are taken to have one mean free path λ, which isn't calculated. Correlations that make electrons heavier are left out.", "The remaining notes are on the crystal's structure and ground state.", "r²SCAN+rVV10 puts Cu's and Ag's filled d levels too high, so such a compound's gap is typically 0.6 to 1.1 eV too narrow, and can close."], "caution": "Some of these results are doubtful; see the notes after them.", "values": {"plasma_frequency_eV": 0.86, "rms_fermi_velocity_1e5_m_per_s": 2.7, "resistivity_times_mean_free_path_1e-16_ohm_m2": 197, "lowest_plasma_frequency_eV": 0.4, "highest_plasma_frequency_eV": 1.12, "resistivity_times_mean_free_path_along_best_axis_1e-16_ohm_m2": 117, "resistivity_times_mean_free_path_along_worst_axis_1e-16_ohm_m2": 653}, "structure": {"cell": {"a": 11.334, "b": 3.74, "c": 4.547, "beta": 94.95}, "sites": [["Cu", "2a", 0, 0, 0], ["As", "2a", 0.3642, 0, 0.6302], ["Se", "2a", 0.571, 0, 0.7468], ["Se", "2a", 0.8316, 0, 0.2536]], "relaxed_in": "r²SCAN+rVV10", "starting_structure": "a calculated one from the Alexandria database"}, "ground_state": {"method": "r²SCAN+rVV10", "program": "dft", "energy_above_hull_meV_per_atom": 116, "magnetic_order": "none"}, "notes_on_the_results": {"notes": ["The plasma frequency is 1.12 eV along b, 0.88 along c and 0.40 normal to the bc plane, with a root mean square of 0.86. On their own k-mesh, these sums have 0.093 states per eV and atom at the Fermi level.", "The resistivity times λ is 117 × 10⁻¹⁶ Ω m² along b, 194 along c and 653 normal to the bc plane, with a harmonic mean of 197.", "In this method it has few carriers, whose number rests on a slight overlap of the bands, so these figures are only rough.", "The remaining notes are on the crystal's structure and ground state.", "Another structure of this formula, one built by analogy with a form of CuSbSe₂, in space group Pnma, lies 93 meV per atom below the crystal."]}, "run_times": {"this_property": ["r²SCAN+rVV10 single point with band energies (4 atoms, 480 k-points, bands at 221 k-points): 30 s on 4 vCPUs (Intel Xeon).", "r²SCAN+rVV10 single point with band energies, 4 runs (4 atoms, 480 k-points): from 8 s (bands at 320 k-points) to 41 s (bands at 1,652 k-points) on 16 vCPUs (Intel Xeon), summing to 79 s.", "BoltzTraP2, band interpolation and Boltzmann transport, 3 runs (4 atoms, 2 bands): from 3 s (221 irreducible k-points) to 12 s (1,652 irreducible k-points) on 4 vCPUs (AMD EPYC), summing to 19 s.", "Together these used 24 vCPU-minutes."]}}